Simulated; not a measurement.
{"formula": "URu2Si2", "space_group": "I4/mmm", "property": "the optical frequencies, with the atoms that move in each", "method": {"name": "lattice dynamics at Γ, starting from the crystal as relaxed in r²SCAN+D4", "program": "our DFT code", "run_in": "r²SCAN+D4", "as_run": ["Our DFT code calculated the vibrations at Γ from displacements in r²SCAN+D4, for the relaxed crystal, in its magnetic order."], "in_general": "The harmonic frequencies at the zone centre of the primitive cell are calculated in the ground state's own method and magnetic order, for a metal or an insulator. They leave out the longitudinal shift, anharmonicity and the rest of the zone, so they can't show that a crystal is stable. Against 15 or more crystals' measurements, r²SCAN's and HSE06's highest frequency was typically 2 or 3% off, more if soft. Our DFT code gives the force constants, or VASP the forces on displaced atoms, from which our own scripts take them. The scripts impose the crystal's symmetry and the acoustic sum rule, and find the modes."}, "notes": ["Our DFT code calculated the vibrations at Γ from displacements in r²SCAN+D4, for the relaxed crystal, in its magnetic order."], "values": {"lowest_optical_vibration_at_Γ_in_cm⁻¹": 112, "highest_vibration_at_Γ_without_the_longitudinal_shift_in_cm⁻¹": 426}, "structure": {"cell": {"a": 4.153, "c": 9.521}, "sites": [["U", "2a", 0, 0, 0], ["Ru", "4d", 0, 0.5, 0.25], ["Si", "4e", 0, 0, 0.3707]], "relaxed_in": "r²SCAN+D4", "starting_structure": "a measured one from the Crystallography Open Database"}, "notes_on_the_results": {"notes": ["Optical vibrations at Γ in cm⁻¹, each with the element that has the largest share of its kinetic energy: 112 (52% U), 118 (×2, 52% U), 158 (100% Ru), 217 (×2, 78% Ru), 344 (81% Si), 378 (×2, 83% Si), 395 (×2, 78% Si), 426 (100% Si).", "Each element's frequency in cm⁻¹, if one of its atoms moved in every primitive cell, all in step, with the other atoms held, as a root mean square over sites and directions: U 87, Ru 206 and Si 361. The root mean square of all the frequencies at Γ, with the three acoustic ones as zero, is 265 cm⁻¹."]}, "run_times": {"this_calculation": ["Our DFT code, r²SCAN+D4 finite-difference Γ-point phonons with their ground state (5 atoms, 1,152 k-points, spin-polarised): 94 s on 16 vCPUs (AMD EPYC)."]}}